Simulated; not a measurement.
{"formula": "IrWTe4", "space_group": "Cm", "property": "refractive index and optical absorption", "method": {"name": "r²SCAN+rVV10 by independent particles, moved to HSE06's gap, without excitons, local fields, phonons or spin–orbit coupling", "program": "dft", "known_error": "We have no test on magnets, and in our tests on 54 other crystals with direct gaps over 1.2 eV, it missed the refractive index measured below the gap by 3% on average."}, "notes": ["Spin–orbit coupling, which is left out, may change the gap and this spectrum.", "The onsets share the error of HSE06's gap. In our one test on a magnet of a 4d or 5d metal HSE06's gap was about 2 eV wider than the measured one, and in 44 magnetic insulators of 3d metals it missed by 0.7 eV on average.", "The remaining notes are on the crystal's structure and ground state.", "The ground state's two gaps alone don't show whether spin–orbit coupling has inverted the bands.", "Without a U, the gap in r²SCAN+rVV10 of a compound with moments on an open d shell can be several times too narrow.", "With spin–orbit coupling a gap in r²SCAN+rVV10 is usually too narrow, unless the bands are inverted, so it needn't be nearer the real one than the gap without.", "The magnetic orders were compared without spin–orbit coupling, which is strong on W, and can change which is lowest.", "r²SCAN+rVV10 can choose the wrong magnetic order, or give one to a crystal that really has none."], "caution": "Some of these results are doubtful; see the notes after them.", "values": {"refractive_index_at_long_wavelengths": 4.02, "electronic_permittivity": 16.2, "refractive_index_at_589_nm": 4.07, "refractive_index_at_589_nm_by_polarisation": {"at 3° from a": 3.54, "along b": 4.14, "nearly perpendicular to the ab plane": 4.5}, "birefringence_at_long_wavelengths": 0.705, "birefringence_at_589_nm": 0.964, "abbe_number": null, "onset_of_direct_absorption_at_1_per_μm_eV": 0.84, "onset_above_band_gap_eV": 0.17, "onset_of_direct_absorption_at_10_per_μm_eV": 1.29, "direct_absorption_at_589_nm_per_μm": 31, "efficiency_of_an_ideal_solar_cell_0.5_μm_thick_by_direct_absorption_percent": 19.3}, "structure": {"cell": {"a": 13.766, "b": 3.792, "c": 6.224, "beta": 102.04}, "sites": [["Ir", "2a", 0, 0, 0], ["W", "2a", 0.4932, 0, 0.6096], ["Te", "2a", 0.1003, 0, 0.4264], ["Te", "2a", 0.3988, 0, 0.1587], ["Te", "2a", 0.6356, 0, 0.9555], ["Te", "2a", 0.855, 0, 0.6436]], "relaxed_in": "r²SCAN+rVV10", "starting_structure": "a calculated one from the Alexandria database"}, "ground_state": {"method": "r²SCAN+rVV10", "program": "dft", "energy_above_hull_meV_per_atom": 90, "magnetic_order": "antiferromagnetic"}, "notes_on_the_results": {"notes": ["Every transition is moved up by 0.32 eV, which makes the least direct gap 0.72 eV, as in HSE06. The band gap in HSE06 is 0.67 eV, and without phonons nothing is absorbed between the two.", "The transition across r²SCAN+rVV10's least direct gap is forbidden or nearly so: its Kane energy 2|p|²/m is under 0.01 eV. The first transition at that point whose mean Kane energy is 1 eV or more lies 1.93 eV higher.", "The polarisations' onsets lie close together: their spread, from where one reaches 1 per μm to where all do, is 0.03 eV.", "Up to 8 eV, the mean ε₂, smoothed by 0.1 eV, has peaks of 13 at 1.9 eV and 14 at 4.1 eV.", "Light of 589 nm lies above the direct gap, so the index there is the real part of a complex one, which we haven't tested and which can change fast with the wavelength. The mean index doesn't rise from 656 nm to 486, where it is 4.29 and 3.67, so it has no Abbe number.", "Sunlight (AM1.5G) offers 61.1 mA/cm² above the band gap of 0.67 eV, of which a film 500 nm thick on a mirror, with no reflection at its front, absorbs 53.5 by direct transitions. With only the radiative loss of a perfect absorber with that gap, a film's efficiency would be 19.3%.", "In a magnet one shift for all transitions is crude, and those within an ion's own shell, which colour many such crystals, are missing. Local fields would lower the index and the absorption most for light polarised perpendicular to its layers. In our tests on four layered semiconductors, that index less the one within the layers was 0.2 to 0.6 too high, so a large birefringence may be half the real one, and a small one many times too small or of the wrong sign. If p, d or f levels of Ir, W and Te form a band edge, spin–orbit coupling mixes them, which can brighten a weak or forbidden transition, though not one that parity forbids.", "HSE06 can hold up moments and open a false gap in a compound of a 4d or 5d metal that is really a metal, as many ruthenates and molybdates are.", "The remaining notes are on the crystal's structure and ground state.", "Against the structure on which the magnetic orders were first compared, the lowest one's relaxation strains the crystal by up to 1.7%."]}, "run_times": {"this_property": ["HSE06 single point with band energies, 2 runs (12 atoms, 24 k-points, bands at 8 k-points, spin-polarised): 61 s to 2.5 min each on 16 vCPUs.", "PBEsol+U single point, 6 runs (12 atoms, 8 k-points, spin-polarised): 8 to 12 s each on 4 vCPUs (AMD EPYC), summing to 53 s.", "PBEsol+U search for the lowest filling of the orbitals (12 atoms, 8 k-points, spin-polarised, light settings): 11 s on 4 vCPUs (AMD EPYC).", "r²SCAN+rVV10 single point with independent-particle optics (12 atoms, 320 k-points, 173 bands, k·p interpolation between the k-points, spin-polarised): 4.4 min on 16 vCPUs (AMD EPYC).", "r²SCAN+rVV10 single point with independent-particle optics (12 atoms, 320 k-points, 1 k-point for the optics, 36 empty bands, spin-polarised): 2.4 min on 16 vCPUs (AMD EPYC).", "Together these used 2.8 vCPU-hours."]}}